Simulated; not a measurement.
{"formula": "C4H2Cl2N4O2", "space_group": "C2/c", "property": "doping limits", "method": {"name": "r²SCAN+rVV10 supercells of the charged native defects, at one k-point, corrected for their size, and set against HSE06's band edges", "program": "VASP 6.6.1, with our DFT code for the band edges and the permittivity, and pydefect 0.10.1 for the correction", "known_error": "Where two crystals' limits differed by 0.75 eV or more, the one with the lower value had reached the higher measured carrier density in 26 of 26 p-type pairs, mostly against three oxides, and 36 of 47 n-type ones, and in wide gaps the limits can be too hopeful by 0.7 eV or more."}, "notes": ["A limit is the Fermi level at which the first of these native defects costs nothing, and says nothing of whether a dopant dissolves or is shallow. The growth may be as rich in Cl as the element is at 0 K, and isn't limited by the hot gas.", "The remaining notes are on the crystal's structure and ground state.", "In a crystal of molecules, the gap in r²SCAN+rVV10 was typically 35 to 45% narrower than by G₀W₀ in our tests."], "caution": "Some of these results are doubtful; see the notes after them.", "values": {"host_band_gap_eV": 3.5, "p_type_limit_above_valence_band_eV": 2.45, "n_type_limit_below_conduction_band_eV": 3.09, "growth_for_these_limits": "the only one that competing phases leave"}, "structure": {"cell": {"a": 17.511, "b": 6.495, "c": 13.884, "beta": 115.71}, "sites": [["C", "8f", 0.1128, 0.4314, 0.1173], ["C", "8f", 0.1426, 0.3839, 0.6735], ["C", "8f", 0.1639, 0.3381, 0.0718], ["C", "8f", 0.2523, 0.3869, 0.6317], ["H", "8f", 0.0979, 0.0745, 0.0115], ["H", "8f", 0.1874, 0.1211, 0.9858], ["O", "8f", 0.0212, 0.4501, 0.3926], ["O", "8f", 0.022, 0.1569, 0.0758], ["N", "8f", 0.0335, 0.3415, 0.1002], ["N", "8f", 0.148, 0.1618, 0.0195], ["N", "8f", 0.2132, 0.2932, 0.6827], ["N", "8f", 0.2334, 0.4405, 0.0784], ["Cl", "8f", 0.0934, 0.2628, 0.7404], ["Cl", "8f", 0.1593, 0.238, 0.3646]], "relaxed_in": "r²SCAN+rVV10", "starting_structure": "a measured one from the Crystallography Open Database"}, "ground_state": {"method": "r²SCAN+rVV10", "program": "our DFT code", "energy_above_hull_meV_per_atom": 369, "magnetic_order": "none"}, "notes_on_the_results": {"notes": ["Its two limits cross in one growth, so at every Fermi level some native defect's formation energy is below zero, and by these energies the crystal would disorder or decompose in that growth.", "The limits are from vacancies of C, H, O, N and Cl; interstitial C, H, O, N and Cl; the antisites C on H, C on O, C on N, C on Cl, H on C, H on O, H on N, H on Cl, O on C, O on H, O on N, O on Cl, N on C, N on H, N on O, N on Cl, Cl on C, Cl on H, Cl on O and Cl on N. Of the sites of C and N, only three each were calculated. Net charges are in brackets, with any spin. The elements' usual charges are no guide here, so each is taken with its electrons paired at growing charges of both signs, up to one that is too great for it, and beyond 4 only as far as its ions' full charges lead. Unpaired electrons are tried where one of those states has a level for them. A listed state needn't be the defect's stable one anywhere in the gap, and at a high charge may include carriers that the host traps beside it. A defect that rebuilds its bonds in a way that wasn't calculated may cost less, which would make a limit too hopeful. The supercell has 112 atoms, and its images lie 9.3 Å apart. There, at one mean-value k-point, away from Γ, VASP relaxed 637 defect structures with PBEsol, and then, with r²SCAN+rVV10, each defect's best at each charge that it held. A relaxation stops, often at its first step in the second functional, once it is predicted to gain under 4 meV more in the first or 8 meV in the second, and that gain is counted. One that runs out of steps may have up to 50 meV left. The size correction (after Kumagai and Oba) uses a static permittivity of 2.9 to 4.5 by axis.", "Aligned by the mean electrostatic potential, HSE06's valence-band top lies 0.41 eV below r²SCAN+rVV10's, and its conduction-band bottom 0.43 eV above r²SCAN+rVV10's, whose gap is 2.67 eV with the supercell's settings. The chemical potentials are bounded by the crystal's competing phases, calculated in our DFT code with r²SCAN+rVV10 at 0 K, and by H₂, N₂ and O₂ at 1000 K and 1 bar, with free energies from CODATA and the NIST-JANAF tables. Any lower form of its own formula is ignored. These energies put the crystal 357 meV per atom above its competing phases of other formulas, so it is taken as level with them, which narrows the chemical potentials' range or fixes them. No growth is in equilibrium with so unstable a crystal. Its own atoms' chemical potentials are on average 0.36 eV higher than those that are used, and one element's may be many times that, which could shift a limit either way.", "p-type limit: 2.45 eV, counted from the valence-band top into the gap. With the Fermi level there, C on O (+, spin 1/2) costs nothing. This is with chemical potentials, counted from the elements at 0 K, of 0.00 eV for C, −0.96 eV for H, −2.08 eV for O, 0.00 eV for N and −0.40 eV for Cl, in equilibrium with elemental C, solid C₂Cl₆ from the Materials Project, solid CO₂ from the Materials Project and solid NH₄Cl from the Materials Project. By these energies the crystal can't form from H₂, N₂ and O₂ at 1000 K and 1 bar (−0.71 eV for H, −1.03 eV for N and −1.10 eV for O).", "In that growth, with the Fermi level at the valence-band top, the formation energies, in the order in which the donors would pin it, are −2.45 eV for C on O (+, spin 1/2), −1.70 eV for H on O (+), −1.34 eV for the O vacancy (+, spin 1/2), −1.21 eV for O on N (+), −1.06 eV for C on N (+), −1.04 eV for Cl on O (+), −0.59 eV for interstitial H (+), −1.08 eV for C on O (2+), −0.54 eV for the N vacancy (+), −0.83 eV for H on N (2+), −0.35 eV for Cl on N (+, spin 1/2), −0.29 eV for N on C (+), 0.04 eV for O on C (+, spin 1/2), 0.14 eV for interstitial C (+, spin 1/2), 0.32 eV for the O vacancy (2+), 0.50 eV for Cl on N (2+), 0.56 eV for C on Cl (2+, spin 1/2), 0.34 eV for C on Cl (+), 0.69 eV for interstitial C (2+), 0.95 eV for O on C (2+), 0.55 eV for H on C (+), 1.21 eV for N on H (2+), 2.49 eV for C on Cl (3+), 0.96 eV for interstitial Cl (+), 1.04 eV for N on O (+), 1.11 eV for H on N (+, spin 1/2), 1.36 eV for N on H (+, spin 1/2), 1.38 eV for interstitial N (+), 1.39 eV for Cl on H (+, spin 1/2), 2.79 eV for C on H (2+, spin 1/2), 2.88 eV for N on Cl (2+), 1.48 eV for N on Cl (+, spin 1/2), 4.86 eV for C on H (3+), 3.47 eV for Cl on C (2+, spin 1/2), 5.30 eV for Cl on C (3+), 2.03 eV for O on H (+), 2.08 eV for the Cl vacancy (+), 4.46 eV for interstitial O (2+), 2.72 eV for C on H (+), 3.00 eV for O on Cl (+), 3.17 eV for Cl on C (+) and 3.48 eV for interstitial O (+, spin 1/2). Where a defect costs more at a greater charge, by these energies it never takes that charge with the Fermi level in the gap. For the C vacancy (2+), the H vacancy (+), a lower form of interstitial O (2+), a lower form of interstitial N (+), interstitial N (3+), a lower form of C on H (+), H on C (3+), a lower form of Cl on C (+) and a lower form of Cl on C (3+) there is only a rough estimate from PBEsol, by which each would pin the Fermi level later. C on O (+, spin 1/2) has 1 O at 1.17 Å and 1 N at 1.21 Å, where O had 1 N at 1.24 Å, and lies 0.7 Å off the site, and one O atom has moved 1.8 Å off its site.", "n-type limit: 3.09 eV, counted from the conduction-band bottom into the gap. With the Fermi level there, C on N (−) costs nothing. This is in the same growth.", "In that growth, with the Fermi level at the conduction-band bottom, the formation energies, in the order in which the acceptors would pin it, are −3.09 eV for C on N (−), −1.31 eV for H on N (−, spin 1/2), −1.24 eV for Cl on O (−), −0.75 eV for H on O (−), −1.27 eV for H on N (2−), −0.62 eV for the O vacancy (−, spin 1/2), −0.40 eV for N on C (−), −0.15 eV for interstitial Cl (−), −0.15 eV for H on C (−), 0.01 eV for O on Cl (−), 0.56 eV for interstitial O (2−), 0.59 eV for the C vacancy (2−), 0.34 eV for the N vacancy (−), 0.61 eV for N on O (−), 0.63 eV for the H vacancy (−), 0.65 eV for the C vacancy (−, spin 1/2), 0.92 eV for Cl on C (−), 0.96 eV for interstitial O (−, spin 1/2), 2.58 eV for O on C (2−), 1.30 eV for interstitial H (−), 1.42 eV for interstitial N (−), 1.42 eV for C on H (−), 2.90 eV for interstitial C (2−), 1.63 eV for interstitial C (−, spin 1/2), 1.68 eV for N on Cl (−, spin 1/2), 2.26 eV for the Cl vacancy (−), 4.62 eV for N on H (2−), 2.34 eV for O on H (−), 2.35 eV for O on C (−, spin 1/2), 3.77 eV for N on H (−, spin 1/2), 4.58 eV for O on N (−) and 5.37 eV for C on Cl (−). Where a defect costs more at a greater charge, by these energies it never takes that charge with the Fermi level in the gap. For a lower form of interstitial Cl (−), a lower form of C on Cl (−) and N on Cl (2−) there is only a rough estimate from PBEsol, by which each would pin the Fermi level later. C on N (−) has 2 O at 1.26 Å and 1 C at 1.52 Å, where N had 2 O at 1.23 Å and 1 C at 1.43 Å.", "HSE06 often falls short in a gap this wide. DD-RSH-CAM, a hybrid whose exact exchange follows the crystal's screening in r²SCAN, puts the band edges 5.2 eV apart, by our DFT code and without spin–orbit coupling. In oxides that is often 0.5 eV or more too wide. With its edges in place of HSE06's, the same defects would give a p-type limit of 3.38 eV and an n-type limit of 3.91 eV. In our tests on four oxides and nitrides, published n-type limits lay within about 0.2 eV of DD-RSH-CAM's, and three p-type ones between the two hybrids'.", "The C vacancy (4+), the C vacancy (3+), the H vacancy (3+), the H vacancy (2+), the O vacancy (4+), the O vacancy (3+), the N vacancy (3+), the N vacancy (2+), the Cl vacancy (3+), the Cl vacancy (2+), interstitial C (4+), interstitial C (3+), interstitial H (3+), interstitial H (2+), interstitial O (4+), interstitial O (3+), interstitial N (5+), interstitial N (4+), interstitial Cl (3+), interstitial Cl (2+), C on O (4+), C on O (3+), C on N (3+), C on N (2+), C on Cl (5+), C on Cl (4+), H on O (3+), H on O (2+), H on N (4+), H on N (3+), H on Cl (2+), H on Cl (+), O on C (4+), O on C (3+), O on H (3+), O on H (2+), O on N (3+), O on N (2+), O on Cl (3+), O on Cl (2+), N on C (3+), N on C (2+), N on H (4+), N on H (3+), N on O (3+), N on O (2+), N on Cl (4+), N on Cl (3+), Cl on H (2+), Cl on H (4+), Cl on H (3+), Cl on O (3+), Cl on O (2+), Cl on N (4+) and Cl on N (3+) are left out, since each doesn't hold that charge here, and takes electrons from the valence band or from distant atoms. The C vacancy (4−), the C vacancy (3−), the H vacancy (3−), the H vacancy (2−), the O vacancy (2−), the N vacancy (3−), the N vacancy (2−), the Cl vacancy (3−), the Cl vacancy (2−), interstitial C (4−), interstitial C (3−), interstitial H (3−), interstitial H (2−), interstitial O (4−), interstitial O (3−), interstitial N (3−), interstitial N (2−), interstitial Cl (3−), C on H (3−), C on H (2−), C on O (2−), C on O (−), C on N (3−), C on N (2−), C on Cl (3−), C on Cl (2−), H on C (3−), H on C (2−), H on O (3−), H on O (2−), H on N (4−), H on N (3−), H on Cl (2−), H on Cl (−), O on C (4−), O on C (3−), O on H (3−), O on H (2−), O on N (3−), O on N (2−), O on Cl (3−), O on Cl (2−), N on C (3−), N on C (2−), N on H (4−), N on H (3−), N on O (3−), N on O (2−), N on Cl (4−), N on Cl (3−), Cl on C (3−), Cl on C (2−), Cl on H (2−), Cl on H (−), Cl on O (3−), Cl on O (2−), Cl on N (2−) and Cl on N (−) are left out, since each doesn't hold that charge here, and gives electrons to the conduction band or to distant atoms. Whether a defect holds a charge was tested only in PBEsol or r²SCAN, so a state that is left out might be held with the Fermi level between r²SCAN's band edge and HSE06's. One of the runs for each of H on C (+), Cl on C (−) and Cl on C (3−) gave no usable energy, so a cheaper form may have been missed. A hole or an electron in a wide orbital that is made of a band's own states is taken to move with that band's edge from r²SCAN to HSE06. The formation energies above include that change, which is 0.81 eV for the O vacancy (2+), 0.81 eV for C on H (3+), 0.81 eV for C on O (2+), 0.81 eV for C on Cl (3+), 0.43 eV for H on N (+, spin 1/2), 0.81 eV for O on Cl (+), 0.81 eV for N on Cl (2+), 0.81 eV for Cl on C (3+), 0.41 eV for Cl on H (+, spin 1/2), 0.81 eV for Cl on N (2+), 0.43 eV for the O vacancy (−, spin 1/2), 0.85 eV for interstitial C (2−), 0.85 eV for N on H (2−) and 0.43 eV for N on H (−, spin 1/2).", "The remaining notes are on the crystal's structure and ground state.", "Its volume ends 7% smaller than in the measured structure from which it began. The calculation leaves out thermal and zero-point expansion."]}, "run_times": {"this_property": ["Our DFT code, r²SCAN single point, 2 runs (56 atoms): 17 s (24 k-points) and 31 s (72 k-points) on 16 vCPUs (Intel Xeon).", "Our DFT code, r²SCAN single point with band energies, 4 runs (56 atoms): from 8 s (24 k-points, bands at 10 k-points) to 28 s (24 k-points, bands at 52 k-points) on 16 vCPUs, summing to 70 s.", "Our DFT code, HSE06 single point with band energies (56 atoms, 16 k-points, bands at 2 k-points): 7.0 min on 32 vCPUs (AMD EPYC).", "Our DFT code, r²SCAN DFPT Γ-point phonons, permittivity and Born charges with their ground state (56 atoms, 24 k-points, further k-points of its own for the field's response): 4.6 min on 16 vCPUs (Intel Xeon).", "pydefect, finite-size charge corrections, 712 runs: 1 to 5 s each on 4 vCPUs, summing to 28 min.", "Our DFT code, r²SCAN DFPT permittivity and Born charges with their ground state (56 atoms, 24 k-points, further k-points of its own for the field's response): 32 s on 16 vCPUs (Intel Xeon).", "Our DFT code, RPA@r²SCAN dielectric matrix at one q-point with its ground state (56 atoms, 3 k-points, 2,968 empty bands, 100 eV screening cutoff): 6.1 min on 16 vCPUs (Intel Xeon).", "Our DFT code, DD-RSH-CAM single point (56 atoms, 16 k-points): 5.1 min on 32 vCPUs (Intel Xeon).", "Our DFT code, DD-RSH-CAM's screened stand-in single point with band energies (56 atoms, 16 k-points, bands at 2 k-points): 3.4 min on 32 vCPUs (Intel Xeon).", "Its runs, timed or not, include those on the perfect crystal, and any on an element, but not those behind its hull of competing phases."]}}